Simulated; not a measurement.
{"formula": "Ca2NiWO6", "space_group": "P2_1/c", "property": "effective masses", "method": {"name": "r²SCAN+U without spin–orbit coupling or phonons, as the bare bands' conductivity masses, averaged over each edge's carriers at 300 K", "program": "The DFT code and BoltzTraP2 26.3.1"}, "notes": ["A carrier's mass is the harmonic mean over directions.", "The distance to the next band is the least at one k-point, among the states within 0.1 eV of the edge.", "Spin–orbit coupling on its heavy atoms can change the masses markedly.", "The moments are held in their order, which a real crystal may have lost at 300 K. Another order, even of nearly the same energy, can halve or double a heavy mass.", "These masses can depend strongly on the U, and with the same U two codes differed by a quarter in one of our tests. Real carriers in such a crystal may hop as small polarons, which are left out.", "The remaining notes are on the crystal's structure and ground state.", "In our tests on oxides of divalent Mn or Ni, the gap in r²SCAN with a U was mostly too narrow, by up to 1.8 eV.", "r²SCAN+U can choose the wrong magnetic order, or give one to a crystal that really has none."], "caution": "Some of these results are doubtful; see the notes after them.", "values": {"electron_mass_mₑ": 3.4, "electron_masses_by_direction_mₑ": {"at 8° from the normal to the ab plane": 2.3, "along b": 3.0, "at 8° from a": 8.8}, "electron_density_of_states_mass_mₑ": 2.9, "effective_density_of_conduction_states_at_300_K_per_cm3": 1.3e+20, "distance_to_the_next_conduction_band_of_its_spin_eV": 0.03, "hole_mass_mₑ": 5.0, "hole_masses_by_direction_mₑ": {"at 14° from the normal to the ab plane": 3.5, "along b": 5.9, "at 14° from a": 6.6}, "hole_density_of_states_mass_mₑ": 8.8, "effective_density_of_valence_states_at_300_K_per_cm3": 6.6e+20, "distance_to_the_next_valence_band_of_its_spin_eV": 0.0}, "structure": {"cell": {"a": 5.388, "b": 5.553, "c": 9.351, "beta": 124.8}, "sites": [["Ca", "4e", 0.2348, 0.0535, 0.7476], ["Ni", "2a", 0, 0, 0], ["W", "2d", 0.5, 0, 0.5], ["O", "4e", 0.1682, 0.1942, 0.4559], ["O", "4e", 0.2598, 0.7156, 0.4504], ["O", "4e", 0.3498, 0.0279, 0.2591]], "relaxed_in": "r²SCAN+U (U = 2.4 eV on Ni and 3 eV on W)", "starting_structure": "a measured one from the Crystallography Open Database"}, "ground_state": {"method": "r²SCAN+U", "program": "dft", "energy_above_hull_meV_per_atom": 0, "magnetic_order": "antiferromagnetic"}, "notes_on_the_results": {"notes": ["Two bands of one spin meet at the valence top.", "The magnetic cell is twice as large as the crystal's primitive cell. That folds the bands, so the next band can be the same one, brought from another wavevector."], "on_the_method": {"known_error": "We have no test on magnets or on bands as narrow as its electrons' and holes', whose masses depend strongly on the functional and the U, and whose real carriers often hop as small polarons."}}, "run_times": {"this_property": ["r²SCAN+U single point with band energies, 9 runs (40 atoms, 96 k-points, spin-polarised): from 46 s (bands at 1 k-point) to 4.9 min (bands at 160 k-points) on 16 vCPUs, summing to 25 min.", "BoltzTraP2, band interpolation and Boltzmann transport (40 atoms, 36 bands, 533 irreducible k-points): 10 s on 4 vCPUs (AMD EPYC).", "Together these used 6.6 vCPU-hours."]}}